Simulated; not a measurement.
{"formula": "Sr2BiGaS5", "space_group": "Cmc2_1", "property": "Pockels effect", "method": {"name": "r²SCAN perturbation theory for χ⁽²⁾, the Raman tensors and the Born charges, and r²SCAN+rVV10 finite displacements for the vibrations at Γ, in a clamped cell at 0 K and at low optical frequency", "program": "The DFT code, with our own scripts for combining those by Veithen, Gonze and Ghosez's formula", "known_error": "In our tests on ten bulk crystals with gaps over 1.5 eV in r²SCAN, a main entry was typically 16% from the measured one and 0.6 to 1.3 times it, but three or four times off against films of AlN and GaN, and other entries were rougher."}, "notes": ["r is in Voigt's notation, with x, y and z along a, b and c. Symmetry gives the entries that aren't listed, and all change sign in the inverted crystal.", "Each largest value is over all polarisations of the light and directions of the field. The field's sense, which isn't given, is the one that makes r positive, and its parts' signs follow that.", "A field E changes the refractive index n by −n³rE/2.", "If spin–orbit coupling, which this response leaves out, makes the real gap narrower than r²SCAN's is without it, the electrons' response is probably larger.", "Where a cation has a lone pair, as Pb, Bi and Sn can, r²SCAN can greatly overstate the polar distortion, as it did in PbTiO₃ and Sn₂P₂S₆.", "The tests that give the known error had no compound of Bi."], "caution": "The crystal's structure or ground state is in some doubt; see the notes after the results.", "structure": {"cell": {"a": 3.958, "b": 17.678, "c": 12.447}, "sites": [["Sr", "4a", 0, 0.1125, 0], ["Sr", "4a", 0, 0.1258, 0.3531], ["Bi", "4a", 0, 0.2044, 0.6498], ["Ga", "4a", 0, 0.4492, 0.2617], ["S", "4a", 0, 0.0275, 0.6642], ["S", "4a", 0, 0.2875, 0.9975], ["S", "4a", 0, 0.3242, 0.3153], ["S", "4a", 0, 0.3506, 0.6747], ["S", "4a", 0, 0.4922, 0.9203]], "relaxed_in": "r²SCAN+rVV10", "starting_structure": "a calculated one from the Alexandria database"}, "values": {"largest_r_pm_per_V": 3.66, "largest_n3r_pm_per_V": 57.4, "largest_n3r_over_the_permittivity_along_the_field_pm_per_V": 2.72, "of_the_largest_r": {"light_polarised": "at θ = 42° from z and φ = 0° from x", "field": "at θ = 60° from z and φ = 0° from x", "electrons_part_pm_per_V": -0.18, "ions_part_pm_per_V": 3.84, "clamped_permittivity_along_the_field": 23.8, "vibrations_that_give_most": [{"frequency_cm-1": 125, "part_pm_per_V": 1.7, "kinetic_energy": "92% on S"}, {"frequency_cm-1": 62, "part_pm_per_V": 0.57, "kinetic_energy": "62% on Bi and 23% on Sr"}]}, "of_the_largest_n3r_over_the_permittivity": {"light_polarised": "along b", "field": "along c", "refractive_index": 2.473, "r_pm_per_V": 2.86, "electrons_part_pm_per_V": 0.71, "ions_part_pm_per_V": 2.15, "clamped_permittivity_along_the_field": 15.9, "vibrations_that_give_most": [{"frequency_cm-1": 32, "part_pm_per_V": 1.63, "kinetic_energy": "40% on Bi, 38% on S and 15% on Ga"}, {"frequency_cm-1": 187, "part_pm_per_V": 0.77, "kinetic_energy": "77% on S and 11% on Bi"}]}, "r_pm_per_V": {"r51": -3.19, "r23": -2.86, "r33": -2.31, "r13": -1.23, "r42": -0.49}, "electrons_parts_pm_per_V": {"r51": 0.29, "r23": -0.71, "r33": -0.46, "r13": 0.24, "r42": -0.75}, "ions_parts_pm_per_V": {"r51": -3.48, "r23": -2.15, "r33": -1.85, "r13": -1.48, "r42": 0.26}, "refractive_indices_for_light_polarised": {"along a": 2.62, "along b": 2.473, "along c": 2.404}}, "ground_state": {"method": "r²SCAN+rVV10", "program": "dft", "energy_above_hull_meV_per_atom": 4, "magnetic_order": "none"}, "notes_on_the_results": {"notes": ["The electrons' response keeps r²SCAN's own gap, which is about 1.9 eV on its k-mesh, though a mesh can miss the band edges. The cell is clamped, as above its acoustic resonances, so the part that a piezoelectric strain adds is left out.", "The product n³r is largest for about the same light and field as r.", "An assumed error of 0.06 eV/Å² in the force constants could change the r in the largest n³r over the permittivity by about 0.52 pm/V.", "The remaining notes are on the crystal's structure and ground state.", "Spin–orbit coupling narrows the gap in r²SCAN+rVV10 little, if at all. In our tests on such compounds of Pb, Bi or Po, that gap was typically 20 to 30% narrower than HSE06's, which may itself be too wide."]}, "run_times": {"this_property": ["r²SCAN DFPT Raman tensors and χ⁽²⁾ with their ground state (18 atoms, 24 k-points, 162-point k-mesh for the density and further k-points of its own for the field's response): 5.0 min on 16 vCPUs (AMD EPYC).", "r²SCAN+rVV10 finite-difference Γ-point phonons with their ground state (18 atoms, 40 k-points): 2.7 min on 16 vCPUs (AMD EPYC).", "r²SCAN DFPT permittivity and Born charges with their ground state (18 atoms, 40 k-points, further k-points of its own for the field's response): 69 s on 16 vCPUs (AMD EPYC).", "Together these used 2.3 vCPU-hours."]}}